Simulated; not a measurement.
{"formula": "Na2AgMnF8", "space_group": "Cmmm", "property": "magnetic ground state among collinear orders", "method": {"name": "r²SCAN+U (U = 1.7 eV on Mn)", "program": "dft", "known_error": "On oxides and halides with a U in our tests, it told rightly whether a magnet has a net moment or is an antiferromagnet in 158 of 184, missed measured ordered moments by 0.3 μB on average, and gave an order to 10 of 11 that really have none. Its competing phases and elements may have used any of our builds. Put on one zero, their energies agreed within 0.13 meV per atom in nine of ten, but about one magnetic run in fifty ended in another state."}, "notes": ["The moments are spins alone, and a site's is that within a sphere whose radius is about 0.4 of its atom's shortest bond.", "A label such as F1 counts that element's sites, in the structure's order."], "caution": "Some of these results are doubtful; see the notes after them.", "structure": {"cell": {"a": 6.767, "b": 7.045, "c": 6.78}, "sites": [["Na", "4k", 0, 0, 0.2565], ["Ag", "2b", 0.5, 0, 0], ["Mn", "2c", 0.5, 0, 0.5], ["F", "4g", 0.2046, 0, 0], ["F", "4h", 0.2334, 0, 0.5], ["F", "8n", 0, 0.3234, 0.3044]], "relaxed_in": "r²SCAN+U (U = 1.7 eV on Mn)", "starting_structure": "a calculated one from the Alexandria database"}, "values": {"magnetic_order": "antiferromagnetic", "kind_of_order_is_decided_in_this_method": true, "net_moment_μB_per_formula_unit": 0.0, "site_moments_μB": {"Ag": [0.52, -0.52], "Mn": [2.49, -2.49], "F1": [0.12, -0.12]}, "list_of_orders": [{"order": "the ground state's order (spins opposed in all of the Ag–Mn pairs at 3.39 Å and half of the Ag–Ag pairs at 4.89 Å)", "energy_meV_per_magnetic_atom": -40}, {"order": "spins opposed in all of the Ag–Mn pairs at 3.39 Å and all of the Ag–Ag pairs at 4.89 Å", "energy_meV_per_magnetic_atom": -37}, {"order": "Ag opposed to Mn (spins opposed in all of the Ag–Mn pairs at 3.39 Å and none of the Ag–Ag pairs at 4.89 Å)", "energy_meV_per_magnetic_atom": -37}, {"order": "parallel spins", "energy_meV_per_magnetic_atom": 0}]}, "ground_state": {"method": "r²SCAN+U", "program": "dft", "energy_above_hull_meV_per_atom": 28}, "notes_on_the_results": {"notes": ["By their coarse meshes of k-points, the list's energies can be several meV off.", "Spins are opposed in all of the Ag–Mn pairs at 3.39 Å and in half of the Ag–Ag pairs at 4.88 Å. The spins form alternating (112) layers, 2.8 Å apart.", "This is the lowest state found from ten collinear starts. The list's distances and energies, per Ag or Mn atom, are from rougher runs with fewer k-points, on the structure relaxed from parallel spins. With the two compared states relaxed and with the full k-points, this state lies 40 meV per Ag or Mn atom below parallel spins. In rougher runs, whose k-points may differ, another magnetic order lies only 2.9 meV per Ag or Mn atom above the one that is given, and has a gap in r²SCAN+U that is about 0.3 eV narrower. The list leaves out further states, from −23 up.", "The crystal has moments on Ag, which has no U, and in our tests on such compounds the gap in r²SCAN+U was typically a third of HSE06's."]}}